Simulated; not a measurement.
{"formula": "K2Cu(SeO3)2", "space_group": "C2/m", "property": "orbital make-up of the electronic states", "method": {"name": "r²SCAN+U (U = 3 eV on Cu), with Löwdin's projections of the states", "program": "our DFT code", "known_error": "In our tests on eleven compounds of Cr to Ni, VASP's U, which acts on other orbitals than our DFT code's, gave the d states 1 to 9 points more of the valence edge, in one made the lowest empty state another band's, and moved the d states' centre up by up to 0.4 eV and the anion's p down by up to 0.6 in the five where those were compared, while another choice of orbitals often changes a share by 10 to 60% of itself."}, "notes": ["Our DFT code projects the states on free atoms' orbitals, made orthogonal by Löwdin's method, and our own script averages over energy, so counts and shares are approximate.", "A shell's centre is the mean energy of the middle 80% of its filled states, over all its element's atoms, and its marks are the means around their 10% and 90% points. Its count includes its share of the bonds, so a formally empty shell has one too.", "What a shell has below the lowest energy that is counted, as in the 2s bands of N, O and F, is left out, so its count can be short.", "Energies are from the valence-band top, and states are counted down to −12 eV, or −17 for K 3p. A shell may have gaps between its marks, so its centre is a mean and needn't be a level. Weight in a distant band can pull a mark far out, and the centre too.", "The U lowers the filled states of the shell that it acts on and raises the empty ones, so these figures depend on its size.", "The shares of the highest filled and the lowest empty state are means over any states that are degenerate with them. Those within 0.3 eV can differ, since a flatter band nearby can outweigh that state.", "The rest of the states lies in shells that aren't named, such as most elements' outer s, or in no orbital, as between the atoms. Most metals' empty p shells aren't projected on, so their neighbours' counts and shares take in part of that weight.", "These states are calculated without spin–orbit coupling, which would split Se 4p.", "The remaining notes are on the crystal's structure and ground state.", "In our tests on ten oxides and oxychlorides of divalent Cu, the gap in r²SCAN with a U missed measured ones by 0.4 eV on average, and was from 1.0 too narrow to 0.4 too wide.", "r²SCAN+U can choose the wrong magnetic order, or give one to a crystal that really has none."], "caution": "The crystal's structure or ground state is in some doubt; see the notes after the results.", "values": {"filled_shells": {"K 3p": {"electrons_per_atom": 6.0, "centre_eV": -11.73, "lower_mark_eV": -12.0, "upper_mark_eV": -11.4}, "Cu 3d": {"electrons_per_atom": 9.2, "centre_eV": -3.07, "lower_mark_eV": -5.1, "upper_mark_eV": -1.2}, "Se 4p": {"electrons_per_atom": 2.2, "centre_eV": -4.65, "lower_mark_eV": -6.5, "upper_mark_eV": -1.0}, "O 2p": {"electrons_per_atom": 5.0, "centre_eV": -2.43, "lower_mark_eV": -6.0, "upper_mark_eV": -0.4}}, "shares_within_0.3_eV_of_the_valence_band_top_percent": {"O 2p": 76, "Cu 3d": 9, "Se 4p": 6, "the rest": 8}, "shares_within_0.3_eV_of_the_conduction_band_bottom_percent": {"Cu 3d": 66, "O 2p": 28, "Se 4p": 1, "the rest": 5}, "shares_of_the_highest_filled_state_percent": {"O 2p": 76, "Se 4p": 7, "Cu 3d": 7, "the rest": 10}, "shares_of_the_lowest_empty_state_percent": {"Cu 3d": 66, "O 2p": 27, "Se 4p": 1, "the rest": 6}}, "structure": {"cell": {"a": 9.982, "b": 5.358, "c": 6.847, "beta": 114.99}, "sites": [["K", "4i", 0.1858, 0, 0.5802], ["Cu", "2a", 0, 0, 0], ["Se", "4i", 0.3763, 0, 0.1121], ["O", "4i", 0.2831, 0, 0.2655], ["O", "8j", -0.0056, 0.2508, 0.2102]], "relaxed_in": "r²SCAN+U (U = 3 eV on Cu)", "starting_structure": "a guess, made by putting other elements into another crystal's structure, and relaxing or resizing it with learned potentials"}, "ground_state": {"method": "r²SCAN+U", "program": "our DFT code", "energy_above_hull_meV_per_atom": 0, "magnetic_order": "antiferromagnetic"}, "notes_on_the_results": {"notes": ["The highest energy at which K 3p holds most of the states is −11.39 eV, and the next band begins 0.70 eV above that.", "The remaining notes are on the crystal's structure and ground state.", "The electrons with a U may settle in several states, and this is the lowest that a search found in this cell."]}, "run_times": {"this_property": ["Our DFT code, r²SCAN+U single point with density of states (22 atoms, 60 k-points, 630-point k-mesh for the density of states, spin-polarised): 7.9 min on 16 vCPUs (Intel Xeon)."]}}